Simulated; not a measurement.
{"series": "Capture at the levels of Se_Si–Sn_Si in silicon", "what_changes": "the charge", "about": "These values are gathered from the members' own records, and the series may have further members that aren't given here. A pair of members is compared in the methods that have both. The methods disagree on it if two put it in opposite orders, each by more than any stated margin, and it's otherwise too close to tell if one is within that margin. Signs are counted likewise. A percentage is null where the mean size is within the margin. Agreement between methods doesn't show that they're right.", "quantities": [{"quantity": "the level above the valence band, in eV", "methods_and_checks": ["DFT, in supercells of 120 to 224 sites, with the screened hybrid HSE06, r²SCAN with 1/ε∞ of exact exchange (DD-r²SCAN), the middle-range hybrid HISS and plain r²SCAN. Each has its own band edges and its own curves, along the line between the two charges' minima. A small v is a vacancy. HSE06's levels passed their lab check, missing 55 measured ones, mostly in Si, Ge and GaN, by 0.13 eV on average (10% of the gap), while HISS's and r²SCAN's failed it. HSE06's differences within a host missed by 0.14 eV, nearly their own mean size, its only three in oxides were about 0.4 eV too shallow, and no gate oxide or silicon nitride was checked."], "members": [{"member": "(+2/+1)", "HSE06": 0.6, "DD-r²SCAN": 0.53, "HISS": 0.86, "r²SCAN": 0.28}, {"member": "(+1/0)", "HSE06": 0.95, "DD-r²SCAN": 0.91, "HISS": 1.23, "r²SCAN": 0.62}], "agreement": {"margin": 0.03, "all methods": {"on_each_member's_sign": {"agree": 2, "disagree": 0}, "on_each_pair's_order": {"agree": 1, "disagree": 0}}, "DD-r²SCAN against HSE06": {"on_each_member's_sign": {"agree": 2, "disagree": 0}, "on_each_pair's_order": {"agree": 1, "disagree": 0}, "mean_difference": -0.055, "mean_absolute_difference_as_percent_of_the_mean_size": 7.1, "mean_absolute_difference_in_changes_between_members_as_percent_of_their_mean_size": 8.6}, "HISS against HSE06": {"on_each_member's_sign": {"agree": 2, "disagree": 0}, "on_each_pair's_order": {"agree": 1, "disagree": 0}, "mean_difference": 0.27, "mean_absolute_difference_as_percent_of_the_mean_size": 34.8, "mean_absolute_difference_in_changes_between_members_as_percent_of_their_mean_size": 5.7}, "r²SCAN against HSE06": {"on_each_member's_sign": {"agree": 2, "disagree": 0}, "on_each_pair's_order": {"agree": 1, "disagree": 0}, "mean_difference": -0.325, "mean_absolute_difference_as_percent_of_the_mean_size": 41.9, "mean_absolute_difference_in_changes_between_members_as_percent_of_their_mean_size": 2.9}}}, {"quantity": "the mean of the two charges' relaxation energies, in eV", "methods_and_checks": ["DFT, in supercells of 120 to 224 sites, with the screened hybrid HSE06, r²SCAN with 1/ε∞ of exact exchange (DD-r²SCAN), the middle-range hybrid HISS and plain r²SCAN. Each has its own band edges and its own curves, along the line between the two charges' minima. A small v is a vacancy. These missed their lab check: 20 in HSE06, mostly in GaN, were too large by 0.17 eV on average (53% of their mean), as an offset and not a factor, though changes within a host were good to 28%."], "members": [{"member": "(+2/+1)", "HSE06": 0.03, "DD-r²SCAN": 0.04, "HISS": 0.04, "r²SCAN": 0.03}, {"member": "(+1/0)", "HSE06": 0.02, "DD-r²SCAN": 0.02, "HISS": 0.02, "r²SCAN": 0.01}], "agreement": {"margin": 0.03, "all methods": {"on_each_member's_sign": {"agree": 0, "disagree": 0, "too_close_to_tell": 2}, "on_each_pair's_order": {"agree": 0, "disagree": 0, "too_close_to_tell": 1}}, "DD-r²SCAN against HSE06": {"on_each_member's_sign": {"agree": 0, "disagree": 0, "too_close_to_tell": 2}, "on_each_pair's_order": {"agree": 0, "disagree": 0, "too_close_to_tell": 1}, "mean_difference": 0.005, "mean_absolute_difference_as_percent_of_the_mean_size": null, "mean_absolute_difference_in_changes_between_members_as_percent_of_their_mean_size": null}, "HISS against HSE06": {"on_each_member's_sign": {"agree": 0, "disagree": 0, "too_close_to_tell": 2}, "on_each_pair's_order": {"agree": 0, "disagree": 0, "too_close_to_tell": 1}, "mean_difference": 0.005, "mean_absolute_difference_as_percent_of_the_mean_size": null, "mean_absolute_difference_in_changes_between_members_as_percent_of_their_mean_size": null}, "r²SCAN against HSE06": {"on_each_member's_sign": {"agree": 0, "disagree": 0, "too_close_to_tell": 2}, "on_each_pair's_order": {"agree": 0, "disagree": 0, "too_close_to_tell": 1}, "mean_difference": -0.005, "mean_absolute_difference_as_percent_of_the_mean_size": null, "mean_absolute_difference_in_changes_between_members_as_percent_of_their_mean_size": null}}}]}